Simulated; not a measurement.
{"formula": "LiMnH3", "space_group": "Pmmn", "property": "optical response and colour of a metal", "method": {"name": "r²SCAN", "program": "dft", "known_error": "In our tests on 21 metals, its reflectance near 633 nm missed the measured one by 4 percentage points in the median, but by 19 to 28 in copper, TiN and AuAl₂, and in an earlier test by 38 in VN."}, "notes": ["The spectrum is that of independent particles, without local fields or spin–orbit coupling. The free electrons' damping isn't calculated, but taken as 0.1 eV. The transitions between bands are smeared by 0.1 eV, and their lifetimes, which would smooth peaks and dips, are left out.", "A reflectance is a flat surface's at normal incidence, and the colour is that of its mirror reflection in daylight. They and ε are means over polarisations. The film is free-standing and has that mean ε, and the sunlight is AM1.5G. The sphere is far smaller than the wavelength, and a value for a range is a mean over photon energy.", "These are the figures of the magnetic order that is given, and can change much with that order. The plasma energy and colour can be far off if the moments are false.", "The lowest plasmon is taken as the first energy at which ε₁ rises through zero with an ε₂ under 2, or under 5 if that zero is sharp. The strongest peak of energy loss can lie far higher. Over 8 eV ε₁ often grazes zero, so the plasmon can be many eV wide, and another zero could have counted. Its energy hasn't been tested against measurement.", "The remaining notes are on the crystal's structure and ground state.", "r²SCAN can give a metal moments that are too large, or that the real one lacks, and can choose the wrong order."], "caution": "The crystal's structure or ground state is in some doubt; see the notes after the results.", "values": {"unscreened_plasma_energy_of_free_electrons_eV": 2.02, "least_unscreened_plasma_energy_over_polarisations_eV": 0.99, "polarisation_of_plasmon_and_onset": "along a", "lowest_plasmon_eV": 18.8, "interband_onset_eV": null, "reflectance_percent": {"450 nm": 27, "550 nm": 31, "633 nm": 34, "650 nm": 36}, "permittivity_at_633_nm": {"ε1": 3.2, "ε2": 6.2}, "interband_ε2": {"0.5 eV": 13, "0.75 eV": 13, "1 eV": 12, "1.25 eV": 9.9, "1.5 eV": 8.1, "2 eV": 6.0, "3 eV": 5.2, "5 eV": 4.4}, "colour_CIELAB": {"L*": 63, "a*": 0, "b*": 6, "C*": 6}, "sunlight_absorbed_by_an_opaque_piece_percent": 65, "daylight_through_a_10_nm_film_percent": 55, "width_of_hyperbolic_range_eV": 0.0, "absorption_of_a_small_sphere_in_water_um2_per_um3": {"400 to 700 nm": 20, "700 to 1350 nm": 6.7}, "mean_interband_ε2_from_800_to_2500_nm": 11}, "structure": {"origin_choice": 2, "cell": {"a": 2.867, "b": 4.479, "c": 5.527}, "sites": [["Li", "2a", 0.25, 0.25, 0.1096], ["Mn", "2b", 0.25, 0.75, 0.4094], ["H", "2b", 0.25, 0.75, 0.0966], ["H", "4e", 0.25, 0.0133, 0.6468]], "relaxed_in": "r²SCAN", "starting_structure": "a calculated one from the Alexandria database"}, "ground_state": {"method": "r²SCAN", "program": "dft", "energy_above_hull_meV_per_atom": 0, "magnetic_order": "ferromagnetic", "kind_of_order_is_decided_in_this_method": false}, "notes_on_the_results": {"notes": ["The free electrons' plasma energy is 2.02 eV (2.8 along a, 1.9 along b and 1.0 along c). The plasmon is given for light polarised along a, where the crystal conducts best. That polarisation's ε₁ first rises through zero at 0.59 eV, but with an ε₂ of 26 that is too damped to count as a plasmon. The lowest zero that is sharp, or has little loss, is the plasmon at 18.80 eV.", "Up to 8 eV, the mean ε₂ of the transitions between bands has local peaks of 4.5 at 5.1 eV and 5.2 at 6.9 eV. For light polarised along a, the ε₂ of the transitions between bands is already over 1 at 0.3 eV, the lowest energy that is looked at, so no onset is given. A clear window, in which it stays under 1 just above the plasmon, is looked for only where the plasmon lies under 5 eV.", "At 633 nm, by axis, ε is −2.7 + 7.7i along a, 2.8 + 5.3i along b and 9.6 + 5.6i along c. Depending on the polarisation, it reflects 47% along a, 25% along b and 31% along c, a contrast of 22 points.", "Between 0.5 and 5 eV, a small sphere of it in water absorbs with its most prominent peak at 3.48 eV, where its cross-section for each volume is 33 μm² per μm³ and ε is 0.65 + 4.9i for the polarisation that absorbs most. The sphere's plasmon needs ε₁ near −3.5 and a small ε₂.", "From 0.92 eV to 2.54 eV, ε₁ is negative for one polarisation and positive for another, and that is the widest of several such stretches. But to count as hyperbolic it has to be larger in size than ε₂ in both, and no such range is 0.05 eV wide. Within that stretch it comes nearest at 1.64 eV, where ε is −4.6 + 11i along a, 3.8 + 7.9i along b and 9.8 + 2.0i along c.", "The remaining notes are on the crystal's structure and ground state.", "The magnetic order is undecided, since the lowest states are too close to rank with confidence."]}, "run_times": {"this_property": ["r²SCAN single point with independent-particle optics (10 atoms, 1,248 k-points, 624-point k-mesh for the optics, 63 bands, k·p interpolation between the k-points, spin-polarised): 34 s on 16 vCPUs (Intel Xeon)."]}}